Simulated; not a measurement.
{"formula": "Hf2MnRu", "space_group": "P4/mmm", "property": "relaxed structure and formation energy", "method": {"name": "r²SCAN", "program": "our DFT code", "known_error": "On magnetic metals in our tests, it missed measured formation enthalpies by 0.08 eV per atom and volumes by 2% on average. Its competing phases and elements may have used any of our builds. Put on one zero, their energies agreed within 0.13 meV per atom in nine of ten, but about one magnetic run in fifty ended in another state."}, "notes": ["A learned potential took the relaxation's first steps, and DFT finished it. No distortion of lower symmetry was looked for, except any that an order of spins or orbitals brings, so the crystal may be unstable against one.", "The values with spin–orbit coupling rest on a further run, with no atom moved and the spins started along c. All the others leave it out. In our tests on six compounds, our DFT code and VASP differed by 0.01 eV per atom on average in the coupling's effect on the formation energy.", "The hull is built from a list of measured and predicted phases of these elements, in the same method. Most of those were relaxed by a learned potential and then loosely by DFT, which in a few left the potential's cell as it was.", "In our tests the cohesive energies of 22 transition metals missed by 0.4 eV per atom on average, and a compound carries its elements' errors in proportion.", "The states at the Fermi level are averaged over about 0.1 eV.", "The formation energy is relative to hcp Hf, antiferromagnetic δ-Mn (lower in r²SCAN than its usual form) and hcp Ru.", "r²SCAN can give a metal moments that are too large, or that the real one lacks, and can choose the wrong order."], "caution": "Some of these results are doubtful; see the notes after them.", "values": {"formation_energy_eV_per_atom": -0.425, "energy_above_hull_meV_per_atom": 79, "cohesive_energy_eV_per_atom": 5.99, "band_gap_eV": 0.0, "states_at_fermi_level_per_eV_per_atom": 0.69, "unenhanced_sommerfeld_coefficient_mJ_per_K2_per_mol_of_atoms": 1.64, "density_g_per_cm3": 12.46, "volume_Å3_per_atom": 17.09, "magnetic_order": "ferromagnetic", "kind_of_order_is_decided_in_this_method": false, "net_moment_μB_per_formula_unit": 1.8, "formation_energy_with_spin_orbit_eV_per_atom": -0.435, "band_gap_with_spin_orbit_eV": 0.0, "states_at_fermi_level_with_spin_orbit_per_eV_per_atom": 0.69, "dimensions_of_bonding": 3, "is_polar": false, "nearest_neighbours_Å": {"Hf–Ru": 2.79, "Hf–Mn": 2.83}, "neighbours": {"Hf": "4 Ru at 2.79 Å, 4 Mn at 2.83 Å and 6 Hf (4 at 3.21, 1 at 3.25 and 1 at 3.40 Å)", "Mn": "8 Hf at 2.83 Å and 4 Mn at 3.21 Å", "Ru": "8 Hf at 2.79 Å and 4 Ru at 3.21 Å"}, "shortest_distances_of_other_pairs_Å": {"Mn–Ru": 3.32}, "lowest_mixture_of_other_formulas": [{"formula": "HfRu", "space_group": "Pm-3m", "share_of_atoms": 0.5, "formation_energy_eV_per_atom": -0.864, "structure_is_from": "the Materials Project"}, {"formula": "HfMn2", "space_group": "P6_3/mmc", "share_of_atoms": 0.375, "formation_energy_eV_per_atom": -0.192, "structure_is_from": "the Materials Project"}, {"formula": "Hf", "share_of_atoms": 0.125}], "energy_above_that_mixture_meV_per_atom": 79}, "structure": {"cell": {"a": 3.208, "c": 6.642}, "sites": [["Hf", "2g", 0, 0, 0.2557], ["Mn", "1c", 0.5, 0.5, 0], ["Ru", "1d", 0.5, 0.5, 0.5]], "relaxed_in": "r²SCAN", "before_relaxation": {"source": "a calculated one from the Alexandria database", "space_group": "P4/mmm", "cell": {"a": 3.202, "c": 6.426}, "sites": [["Hf", "2g", 0, 0, 0.2444], ["Mn", "1c", 0.5, 0.5, 0], ["Ru", "1d", 0.5, 0.5, 0.5]]}}, "notes_on_the_results": {"notes": ["Another structure of this formula, one built by analogy with a form of Hf₂TcRu, in space group Fm-3m, lies 40 meV per atom above the crystal.", "The magnetic order is undecided, since the lowest states are too close to rank with confidence."]}, "run_times": {"relaxation_and_ground_state": ["The learned potential PET-OMat, first guess at the structure, which DFT may not use (4 atoms): 7 s on 4 vCPUs (AMD EPYC).", "Our DFT code, r²SCAN single point, 20 runs: from 6 s (4 atoms, 648 k-points, light settings) to 65 s (16 atoms, 162 k-points, spin-polarised, light settings) on 4 vCPUs (AMD EPYC), summing to 8.0 min.", "Our DFT code, r²SCAN single point (16 atoms, 180 k-points, spin-polarised, light settings): 41 s on 16 vCPUs (AMD EPYC).", "Our DFT code, r²SCAN relaxation, 2 runs (4 atoms, spin-polarised): 24 s (512 k-points, 6 steps) and 26 s (486 k-points, 8 steps) on 4 vCPUs (AMD EPYC).", "Our DFT code, r²SCAN relaxation, 6 runs (spin-polarised): from 14 s (8 atoms, 256 k-points, 4 steps) to 37 s (8 atoms, 256 k-points, 8 steps) on 16 vCPUs (AMD EPYC), summing to 2.4 min.", "Our DFT code, r²SCAN single point, 3 runs (8 atoms, spin-polarised, light settings): from 28 s (288 k-points) to 58 s (400 k-points) on 4 vCPUs (AMD EPYC), summing to 2.3 min.", "Our DFT code, r²SCAN single point with band energies (4 atoms, 3,072 k-points, bands at 277 k-points, spin-polarised): 20 s on 16 vCPUs (AMD EPYC).", "Our DFT code, r²SCAN single point with density of states (4 atoms, 2,000 k-points, spin-polarised): 22 s on 4 vCPUs (AMD EPYC).", "Our DFT code, r²SCAN+SOC single point with density of states (4 atoms, 2,000 k-points): 31 s on 16 vCPUs (AMD EPYC).", "Together these used 1.8 vCPU-hours."]}}